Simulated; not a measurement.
{"formula": "K5BaH7", "space_group": "Cmcm", "property": "orbital make-up of the electronic states", "method": {"name": "r²SCAN, with Löwdin's projections of the states", "program": "our DFT code", "known_error": "In our tests on 61 crystals, our DFT code and VASP agreed within 0.05 eV on a centre and 1 point on a share nine times in ten, but another choice of orbitals often changes a share by 10 to 60% of itself, and typically moves a centre by 0.1 eV, or by 0.3 for an early metal's d and 0.7 for a metal's p."}, "notes": ["Our DFT code projects the states on free atoms' orbitals, made orthogonal by Löwdin's method, and our own script averages over energy, so counts and shares are approximate.", "A shell's centre is the mean energy of the middle 80% of its filled states, over all its element's atoms, and its marks are the means around their 10% and 90% points. Its count includes its share of the bonds, so a formally empty shell has one too.", "Energies are from the valence-band top, and states are counted down to −12 eV, or −17 for K 3p and Ba 5p. A shell may have gaps between its marks, so its centre is a mean and needn't be a level. Weight in a distant band can pull a mark far out, and the centre too.", "The shares of the highest filled and the lowest empty state are means over any states that are degenerate with them. Those within 0.3 eV can differ, since a flatter band nearby can outweigh that state.", "The rest of the states lies in shells that aren't named, such as most elements' outer s, or in no orbital, as between the atoms. Most metals' empty p shells aren't projected on, so their neighbours' counts and shares take in part of that weight.", "The empty d shell of Ba is projected on for the shares, and not for the counts.", "The d shell of Ba is wide enough to take in part of the neighbours' states, so its weight in the filled states can be too high.", "These states are calculated without spin–orbit coupling, which would split Ba 5p.", "The remaining notes are on the crystal's structure and ground state.", "The gap in r²SCAN is typically 20 to 30% too narrow, by our tests."], "values": {"filled_shells": {"K 3p": {"electrons_per_atom": 6.0, "centre_eV": -12.84, "lower_mark_eV": -13.1, "upper_mark_eV": -12.7}, "Ba 5p": {"electrons_per_atom": 6.0, "centre_eV": -11.68, "lower_mark_eV": -11.9, "upper_mark_eV": -11.4}, "H 1s": {"electrons_per_atom": 1.6, "centre_eV": -0.41, "lower_mark_eV": -1.1, "upper_mark_eV": -0.1}}, "shares_within_0.3_eV_of_the_valence_band_top_percent": {"H 1s": 85, "Ba 5d": 8, "the rest": 8}, "shares_within_0.3_eV_of_the_conduction_band_bottom_percent": {"Ba 5d": 70, "H 1s": 3, "the rest": 27}, "shares_of_the_highest_filled_state_percent": {"H 1s": 90, "Ba 5d": 4, "the rest": 6}, "shares_of_the_lowest_empty_state_percent": {"Ba 5d": 66, "H 1s": 2, "the rest": 32}}, "structure": {"cell": {"a": 3.931, "b": 13.173, "c": 22.307}, "sites": [["K", "4a", 0, 0, 0], ["K", "8f", 0, 0.2755, 0.0764], ["K", "8f", 0, 0.455, 0.654], ["Ba", "4c", 0, 0.8021, 0.25], ["H", "4c", 0, 0.433, 0.25], ["H", "8f", 0, 0.0962, 0.6221], ["H", "8f", 0, 0.1979, 0.1851], ["H", "8f", 0, 0.3666, 0.5376]], "relaxed_in": "r²SCAN", "starting_structure": "a calculated one from the Alexandria database"}, "ground_state": {"method": "r²SCAN", "program": "our DFT code", "energy_above_hull_meV_per_atom": 34, "magnetic_order": "none"}, "notes_on_the_results": {"notes": ["The highest energy at which K 3p holds most of the states is −12.65 eV, and the next band begins 0.60 eV above that. The highest energy at which Ba 5p holds most of the states is −11.25 eV, and the next band begins 9.10 eV above that."]}, "run_times": {"this_property": ["Our DFT code, r²SCAN single point with density of states, 2 runs (26 atoms, 147 k-points, 675-point k-mesh for the density of states): 1.9 min each on 16 vCPUs (Intel Xeon).", "Of these, the runs added for the analysis of the shells (methods run: r²SCAN) used 30 vCPU-minutes.", "Of these, the runs added for the analysis of the band edges (methods run: r²SCAN) used 31 vCPU-minutes.", "A calculation may also rest on runs that weren't added for it."]}}